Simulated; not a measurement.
{"formula": "KFe4HC13O13", "space_group": "Cc", "property": "Mössbauer parameters", "of": {"nucleus": "57Fe"}, "method": {"name": "r²SCAN+rVV10", "program": "dft", "known_error": "In our tests its isomer shifts missed 37 measured ones by 0.07 mm/s on average, and its splittings were typically a quarter off, but far more in FeSi, FeP and FeSe and where d orbitals are nearly degenerate."}, "notes": ["The parameters are for atoms at rest. Velocities are for the γ ray of 14.41 keV. The splitting has the sign of eQVzz, for the excited level's tabulated quadrupole moment Q of +160 mb (Stone, IAEA, INDC(NDS)-0833, 2021). A site's number counts its element's sites in the structure's order.", "The isomer shift is against α-iron, at room temperature, from the density at the nucleus by a straight line that is fitted to the measured shifts of 37 sites.", "The remaining notes are on the crystal's structure and ground state.", "The gap in r²SCAN+rVV10 is typically 20 to 30% too narrow, by our tests."], "caution": "The crystal's structure or ground state is in some doubt; see the notes after the results.", "structure": {"cell": {"a": 9.152, "b": 13.487, "c": 14.318, "beta": 91.8}, "sites": [["K", "4a", -0.0028, 0.0515, -0.0031], ["Fe", "4a", 0.0164, 0.3746, 0.1344], ["Fe", "4a", 0.1891, 0.2483, 0.2249], ["Fe", "4a", 0.2733, 0.2169, 0.6767], ["Fe", "4a", 0.4643, 0.1743, 0.8056], ["H", "4a", 0.492, 0.0754, 0.7372], ["C", "4a", 0.0415, 0.4136, 0.3832], ["C", "4a", 0.0566, 0.3139, 0.0302], ["C", "4a", 0.1315, 0.1271, 0.6644], ["C", "4a", 0.1621, 0.4576, 0.1255], ["C", "4a", 0.1754, 0.311, 0.7317], ["C", "4a", 0.2596, 0.1625, 0.3086], ["C", "4a", 0.2577, 0.2679, 0.566], ["C", "4a", 0.2792, 0.3471, 0.28], ["C", "4a", 0.2853, 0.1339, 0.8265], ["C", "4a", 0.3175, 0.2283, 0.1371], ["C", "4a", 0.3786, 0.046, 0.59], ["C", "4a", 0.4638, 0.2634, 0.6906], ["C", "4a", 0.4735, 0.2784, 0.8785], ["O", "4a", 0.0317, 0.1576, 0.1746], ["O", "4a", 0.0356, 0.0735, 0.6502], ["O", "4a", 0.0828, 0.2723, 0.9625], ["O", "4a", 0.0866, 0.4746, 0.4319], ["O", "4a", 0.11, 0.3726, 0.7665], ["O", "4a", 0.1852, 0.0996, 0.8628], ["O", "4a", 0.258, 0.3022, 0.4922], ["O", "4a", 0.2562, 0.4878, 0.6132], ["O", "4a", 0.3078, 0.1086, 0.3633], ["O", "4a", 0.2988, 0.0104, 0.0553], ["O", "4a", 0.3461, 0.4087, 0.3174], ["O", "4a", 0.4059, 0.2158, 0.0831], ["O", "4a", 0.4771, 0.3482, 0.9251]], "relaxed_in": "r²SCAN+rVV10", "starting_structure": "a measured one from the Crystallography Open Database"}, "values": {"sites": {"Fe1": {"isomer_shift_mm_per_s": -0.22, "quadrupole_splitting_mm_per_s": -0.72, "Vzz_1e21_V_per_m2": -4.21, "asymmetry": 0.42, "Vzz_axis": "at 61° to its shortest bond (to H)"}, "Fe2": {"isomer_shift_mm_per_s": -0.11, "quadrupole_splitting_mm_per_s": 0.71, "Vzz_1e21_V_per_m2": 3.88, "asymmetry": 0.79, "Vzz_axis": "at 24° to its shortest bond (to C)"}, "Fe3": {"isomer_shift_mm_per_s": -0.23, "quadrupole_splitting_mm_per_s": -1.95, "Vzz_1e21_V_per_m2": -11.7, "asymmetry": 0.05, "Vzz_axis": "towards a neighbouring C"}, "Fe4": {"isomer_shift_mm_per_s": -0.19, "quadrupole_splitting_mm_per_s": -0.83, "Vzz_1e21_V_per_m2": -4.93, "asymmetry": 0.28, "Vzz_axis": "at 68° to its shortest bond (to H)"}}, "mean_isomer_shift_mm_per_s": -0.19}, "ground_state": {"method": "r²SCAN+rVV10", "program": "dft", "energy_above_hull_meV_per_atom": 396, "magnetic_order": "none"}, "notes_on_the_results": {"notes": ["By Löwdin's projections, Fe1's d orbitals hold 6.92 electrons, and dxy + dx²−y² − (dxz + dyz)/2 − dz² is −0.06, with z along the axis of Vzz; Fe3's d orbitals hold 6.89 electrons, and dxy + dx²−y² − (dxz + dyz)/2 − dz² is −0.15, with z along the axis of Vzz; Fe4's d orbitals hold 6.92 electrons, and dxy + dx²−y² − (dxz + dyz)/2 − dz² is −0.04, with z along the axis of Vzz. These counts move charge from anions to cations, so they compare only between sites with like neighbours, and to about 0.03 electron. A positive imbalance makes Vzz more positive, but uneven p orbitals, which aren't counted, often outweigh it.", "The remaining notes are on the crystal's structure and ground state.", "Its volume ends 8% smaller than in the measured structure from which it began."]}, "run_times": {"this_property": ["r²SCAN+rVV10 single point with electric field gradients (64 atoms, 48 k-points): 1.9 min on 16 vCPUs (AMD EPYC).", "r²SCAN+rVV10 single point (64 atoms, 48 k-points): 2.1 min on 16 vCPUs (AMD EPYC).", "Together these used 65 vCPU-minutes."]}}